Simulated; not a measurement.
{"formula": "In11Sb3O24", "space_group": "P1", "property": "electric field gradients and quadrupole couplings", "method": {"name": "r²SCAN", "program": "dft", "known_error": "In our tests on 74 crystals, 83 quadrupole couplings of various elements lay typically 10% from the measured ones, and within 25% four times in five, though small ones can be far off."}, "notes": ["The gradients are for atoms at rest. Vzz is the tensor's principal value of largest size. A coupling is the size of eQVzz/h, for the isotope's tabulated quadrupole moment Q (Stone, IAEA, INDC(NDS)-0833, 2021). A site's number counts its element's sites in the structure's order.", "Spin–orbit coupling is left out, which can move the gradients at and beside In and Sb. In our tests it moved some heavy elements' by next to nothing, and Bi's in Bi₂Se₃ by over half.", "The remaining notes are on the crystal's structure and ground state.", "The gap of an oxide of Zn, Cd, In or tetravalent Sn in r²SCAN is often half the real one."], "caution": "Some of these results are doubtful; see the notes after them.", "values": {"sites": {"In1": {"Vzz_1e21_V_per_m2": -16.2, "asymmetry": 0.84, "isotope": "115In", "quadrupole_coupling_size_MHz": 303, "highest_NQR_line_MHz": 47.5}, "In2": {"Vzz_1e21_V_per_m2": -7.98, "asymmetry": 0.85, "isotope": "115In", "quadrupole_coupling_size_MHz": 149, "highest_NQR_line_MHz": 23.3}, "In3": {"Vzz_1e21_V_per_m2": -9.67, "asymmetry": 0.72, "isotope": "115In", "quadrupole_coupling_size_MHz": 181, "highest_NQR_line_MHz": 28.8}, "In4": {"Vzz_1e21_V_per_m2": 10.8, "asymmetry": 0.3, "isotope": "115In", "quadrupole_coupling_size_MHz": 202, "highest_NQR_line_MHz": 33.4}, "In5": {"Vzz_1e21_V_per_m2": -11.8, "asymmetry": 0.32, "isotope": "115In", "quadrupole_coupling_size_MHz": 220, "highest_NQR_line_MHz": 36.3}, "In6": {"Vzz_1e21_V_per_m2": -9.66, "asymmetry": 0.9, "isotope": "115In", "quadrupole_coupling_size_MHz": 180, "highest_NQR_line_MHz": 28.0}, "In7": {"Vzz_1e21_V_per_m2": -11.4, "asymmetry": 0.43, "isotope": "115In", "quadrupole_coupling_size_MHz": 214, "highest_NQR_line_MHz": 35.1}, "In8": {"Vzz_1e21_V_per_m2": -9.47, "asymmetry": 0.88, "isotope": "115In", "quadrupole_coupling_size_MHz": 177, "highest_NQR_line_MHz": 27.5}, "In9": {"Vzz_1e21_V_per_m2": 10.8, "asymmetry": 0.99, "isotope": "115In", "quadrupole_coupling_size_MHz": 201, "highest_NQR_line_MHz": 30.8}, "In10": {"Vzz_1e21_V_per_m2": 15.1, "asymmetry": 0.77, "isotope": "115In", "quadrupole_coupling_size_MHz": 281, "highest_NQR_line_MHz": 44.5}, "In11": {"Vzz_1e21_V_per_m2": -13.7, "asymmetry": 0.43, "isotope": "115In", "quadrupole_coupling_size_MHz": 255, "highest_NQR_line_MHz": 41.9}, "Sb1": {"Vzz_1e21_V_per_m2": 9.63, "asymmetry": 0.38, "Vzz_axis": "at 84° to its shortest bond (to O)", "isotope": "121Sb", "quadrupole_coupling_size_MHz": 126, "highest_NQR_line_MHz": 36.9}, "Sb2": {"Vzz_1e21_V_per_m2": -12.7, "asymmetry": 0.6, "Vzz_axis": "towards a neighbouring O", "isotope": "121Sb", "quadrupole_coupling_size_MHz": 167, "highest_NQR_line_MHz": 47.1}, "Sb3": {"Vzz_1e21_V_per_m2": 10.3, "asymmetry": 0.39, "Vzz_axis": "at 83° to its shortest bond (to O)", "isotope": "121Sb", "quadrupole_coupling_size_MHz": 135, "highest_NQR_line_MHz": 39.3}, "O1": {"Vzz_1e21_V_per_m2": 6.22, "asymmetry": 0.9, "isotope": "17O", "quadrupole_coupling_size_MHz": 3.85, "highest_NQR_line_MHz": 1.04}, "O2": {"Vzz_1e21_V_per_m2": -2.35, "asymmetry": 0.71, "isotope": "17O", "quadrupole_coupling_size_MHz": 1.46, "highest_NQR_line_MHz": 0.404}, "O3": {"Vzz_1e21_V_per_m2": 6.79, "asymmetry": 0.63, "isotope": "17O", "quadrupole_coupling_size_MHz": 4.2, "highest_NQR_line_MHz": 1.18}, "O4": {"Vzz_1e21_V_per_m2": 7.34, "asymmetry": 0.37, "isotope": "17O", "quadrupole_coupling_size_MHz": 4.54, "highest_NQR_line_MHz": 1.33}, "O5": {"Vzz_1e21_V_per_m2": -2.69, "asymmetry": 0.27, "isotope": "17O", "quadrupole_coupling_size_MHz": 1.67, "highest_NQR_line_MHz": 0.493}, "O6": {"Vzz_1e21_V_per_m2": 7.83, "asymmetry": 0.51, "isotope": "17O", "quadrupole_coupling_size_MHz": 4.85, "highest_NQR_line_MHz": 1.39}, "O7": {"Vzz_1e21_V_per_m2": -1.98, "asymmetry": 0.87, "isotope": "17O", "quadrupole_coupling_size_MHz": 1.23, "highest_NQR_line_MHz": 0.331}, "O8": {"Vzz_1e21_V_per_m2": 7.4, "asymmetry": 0.95, "isotope": "17O", "quadrupole_coupling_size_MHz": 4.58, "highest_NQR_line_MHz": 1.22}, "O9": {"Vzz_1e21_V_per_m2": 7.54, "asymmetry": 0.57, "isotope": "17O", "quadrupole_coupling_size_MHz": 4.67, "highest_NQR_line_MHz": 1.33}, "O10": {"Vzz_1e21_V_per_m2": 7.9, "asymmetry": 0.64, "isotope": "17O", "quadrupole_coupling_size_MHz": 4.89, "highest_NQR_line_MHz": 1.37}, "O11": {"Vzz_1e21_V_per_m2": -2.32, "asymmetry": 0.33, "isotope": "17O", "quadrupole_coupling_size_MHz": 1.44, "highest_NQR_line_MHz": 0.423}, "O12": {"Vzz_1e21_V_per_m2": 10.3, "asymmetry": 0.91, "isotope": "17O", "quadrupole_coupling_size_MHz": 6.35, "highest_NQR_line_MHz": 1.7}, "O13": {"Vzz_1e21_V_per_m2": 8.31, "asymmetry": 0.59, "isotope": "17O", "quadrupole_coupling_size_MHz": 5.14, "highest_NQR_line_MHz": 1.46}, "O14": {"Vzz_1e21_V_per_m2": -2.28, "asymmetry": 0.42, "isotope": "17O", "quadrupole_coupling_size_MHz": 1.41, "highest_NQR_line_MHz": 0.41}, "O15": {"Vzz_1e21_V_per_m2": 7.52, "asymmetry": 0.66, "isotope": "17O", "quadrupole_coupling_size_MHz": 4.66, "highest_NQR_line_MHz": 1.3}, "O16": {"Vzz_1e21_V_per_m2": 7.14, "asymmetry": 0.83, "isotope": "17O", "quadrupole_coupling_size_MHz": 4.42, "highest_NQR_line_MHz": 1.2}, "O17": {"Vzz_1e21_V_per_m2": 4.13, "asymmetry": 0.32, "isotope": "17O", "quadrupole_coupling_size_MHz": 2.55, "highest_NQR_line_MHz": 0.752}, "O18": {"Vzz_1e21_V_per_m2": -9.39, "asymmetry": 0.89, "isotope": "17O", "quadrupole_coupling_size_MHz": 5.81, "highest_NQR_line_MHz": 1.56}, "O19": {"Vzz_1e21_V_per_m2": 9.39, "asymmetry": 0.35, "isotope": "17O", "quadrupole_coupling_size_MHz": 5.81, "highest_NQR_line_MHz": 1.7}, "O20": {"Vzz_1e21_V_per_m2": 7.71, "asymmetry": 0.93, "isotope": "17O", "quadrupole_coupling_size_MHz": 4.77, "highest_NQR_line_MHz": 1.28}, "O21": {"Vzz_1e21_V_per_m2": 2.46, "asymmetry": 0.54, "isotope": "17O", "quadrupole_coupling_size_MHz": 1.52, "highest_NQR_line_MHz": 0.434}, "O22": {"Vzz_1e21_V_per_m2": 3.11, "asymmetry": 0.9, "isotope": "17O", "quadrupole_coupling_size_MHz": 1.92, "highest_NQR_line_MHz": 0.517}, "O23": {"Vzz_1e21_V_per_m2": -3.12, "asymmetry": 0.39, "isotope": "17O", "quadrupole_coupling_size_MHz": 1.93, "highest_NQR_line_MHz": 0.564}, "O24": {"Vzz_1e21_V_per_m2": 7.95, "asymmetry": 0.66, "isotope": "17O", "quadrupole_coupling_size_MHz": 4.92, "highest_NQR_line_MHz": 1.38}}}, "structure": {"cell": {"a": 8.06, "b": 8.094, "c": 8.145, "alpha": 71.08, "beta": 72.17, "gamma": 72.23}, "sites": [["In", "1a", 0, 0, 0], ["In", "1a", 0.0181, 0.7977, 0.6722], ["In", "1a", 0.124, 0.6044, 0.3216], ["In", "1a", 0.1923, 0.3306, 0.9696], ["In", "1a", 0.2972, 0.1337, 0.6087], ["In", "1a", 0.333, 0.9276, 0.2862], ["In", "1a", 0.4827, 0.5056, 0.5021], ["In", "1a", 0.5174, 0.2956, 0.186], ["In", "1a", 0.6998, 0.8227, 0.4557], ["In", "1a", 0.8022, 0.633, 0.113], ["In", "1a", 0.8324, 0.4356, 0.7851], ["Sb", "1a", 0.4126, 0.7153, 0.8964], ["Sb", "1a", 0.618, 0.113, 0.8304], ["Sb", "1a", 0.9098, 0.2097, 0.3926], ["O", "1a", 0.0462, 0.1349, 0.1684], ["O", "1a", 0.0851, 0.2269, 0.8077], ["O", "1a", 0.1276, 0.0773, 0.4814], ["O", "1a", 0.1957, 0.8563, 0.8022], ["O", "1a", 0.2359, 0.7103, 0.4794], ["O", "1a", 0.2785, 0.7996, 0.1136], ["O", "1a", 0.3264, 0.386, 0.4064], ["O", "1a", 0.3266, 0.4899, 0.0282], ["O", "1a", 0.4225, 0.2988, 0.7299], ["O", "1a", 0.4245, 0.1208, 0.0554], ["O", "1a", 0.4891, 0.042, 0.3898], ["O", "1a", 0.5003, 0.9521, 0.7739], ["O", "1a", 0.5411, 0.6392, 0.6736], ["O", "1a", 0.584, 0.7185, 0.3069], ["O", "1a", 0.6325, 0.5813, 0.9816], ["O", "1a", 0.6896, 0.3485, 0.3101], ["O", "1a", 0.7239, 0.2142, 0.9717], ["O", "1a", 0.7747, 0.2728, 0.6312], ["O", "1a", 0.8141, 0.9077, 0.885], ["O", "1a", 0.828, 0.9869, 0.5123], ["O", "1a", 0.9104, 0.7979, 0.2076], ["O", "1a", 0.9124, 0.6283, 0.5628], ["O", "1a", 0.9923, 0.554, 0.8901], ["O", "1a", 0.9922, 0.4334, 0.2727]], "relaxed_in": "r²SCAN", "starting_structure": "a calculated one from the Materials Project"}, "ground_state": {"method": "r²SCAN", "program": "dft", "energy_above_hull_meV_per_atom": 18, "magnetic_order": "none"}, "notes_on_the_results": {"notes": ["By Löwdin's projections, Sb1's p orbital along the axis of Vzz holds 0.58 electrons, and the two across it 0.59 each on average; Sb2's p orbital along the axis of Vzz holds 0.58 electrons, and the two across it 0.58 each on average; Sb3's p orbital along the axis of Vzz holds 0.58 electrons, and the two across it 0.59 each on average. These counts move charge from anions to cations, so they compare only between sites with like neighbours, and to about 0.03 electron. In our tests an imbalance of under 0.2 electron followed the gradient poorly.", "Where the asymmetry is near 1, Vzz's sign and axis say little."]}, "run_times": {"this_property": ["r²SCAN single point with electric field gradients (38 atoms, 80 k-points): 43 s on 16 vCPUs (AMD EPYC).", "r²SCAN single point (38 atoms, 80 k-points): 58 s on 16 vCPUs (AMD EPYC).", "Together these used 27 vCPU-minutes."]}}